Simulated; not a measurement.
{"formula": "TbPuPBr2", "space_group": "P3m1", "property": "relaxed structure and formation energy", "method": {"name": "r²SCAN+rVV10", "program": "our DFT code", "known_error": "On compounds of Pa to Cm in our tests, with or without rVV10, it missed over 50 measured formation enthalpies by 0.07 to 0.08 eV per atom and 147 volumes by 2.2% on average."}, "notes": ["A learned potential took the relaxation's first steps, and DFT finished it. No distortion of lower symmetry was looked for, except any that an order of spins or orbitals brings, so the crystal may be unstable against one.", "The values with spin–orbit coupling rest on a further run, with no atom moved and the spins started along c. All the others leave it out. The coupling's change in the states at the Fermi level is from a coarse mesh of k-points, which in our tests left it up to 0.06 per eV per atom off.", "The hull is built from a list of measured and predicted phases of these elements, in the same method. Most of those were relaxed by a learned potential and then loosely by DFT, which in a few left the potential's cell as it was.", "The density takes Pu's mass number as 244.", "The states at the Fermi level are averaged over about 0.1 eV.", "A label such as Br1 counts that element's sites, in the structure's order.", "Our list of phases has no other structure of this formula, so none was compared.", "Tb is calculated as trivalent, with its 4f electrons held in the core, so their moment and levels are left out. Its PAW file is pslibrary's, regenerated with an added f projector that was set by agreement with VASP.", "Holding 4f in the core leaves false steps in formation energy from one lanthanide to the next. The energy above the hull mostly cancels these steps. A frozen 4f shell overstates the lanthanides' contraction.", "A partly filled 5f shell has several states in r²SCAN, and a calculation can end in one that is up to 0.1 eV per atom above the lowest, with another gap and another ranking of the magnetic orders. In our tests, r²SCAN's volumes for metals with moments on plutonium ran from 6% too small to 10% too large.", "The moments on plutonium are the spins alone, without the orbital moment, which opposes the spin and is usually as large or larger. The real moments on plutonium, and their order, may be quite different, and in many such metals they vanish. With five 5f electrons plutonium's real moment is about 1 μB at most, and with six it is zero, so a larger spin here doesn't mean a larger real moment.", "Plutonium has no stable isotope, so this crystal is radioactive.", "DFT can miss strong correlation in the 5f bands of plutonium, so the real states at the Fermi level may be quite different.", "The formation energy isn't corrected for spin–orbit coupling.", "Without a U, r²SCAN+rVV10 can turn an insulating oxide or halide with moments into a metal.", "Its values with spin–orbit coupling are our DFT code's without it, plus the changes that VASP finds in r²SCAN, since our DFT code can't add it with our PAW files that hold 4f electrons in the core.", "r²SCAN+rVV10 can give a metal moments that are too large, or that the real one lacks, and can choose the wrong order."], "caution": "Some of these results are doubtful; see the notes after them.", "values": {"formation_energy_eV_per_atom": -1.9, "energy_above_hull_meV_per_atom": 0, "band_gap_eV": 0.0, "states_at_fermi_level_per_eV_per_atom": 0.33, "unenhanced_sommerfeld_coefficient_mJ_per_K2_per_mol_of_atoms": 0.78, "density_g_per_cm3": 7.14, "volume_Å3_per_atom": 27.62, "magnetic_order_without_4f_moments": "ferromagnetic", "kind_of_order_is_decided_in_this_method": false, "net_moment_without_4f_moments_μB_per_formula_unit": 5.61, "band_gap_with_spin_orbit_eV": 0.0, "states_at_fermi_level_with_spin_orbit_per_eV_per_atom": 0.42, "dimensions_of_bonding": 2, "is_polar": true, "nearest_neighbours_Å": {"Tb–P": 2.77, "Pu–P": 2.82, "Tb–Br": 2.93, "Pu–Br": 2.98}, "neighbours": {"Tb": "3 P at 2.77 Å and 3 Br at 2.93 Å [TbP₃Br₃ octahedron, angles 86 to 92°]", "Pu": "3 P at 2.82 Å and 3 Br at 2.98 Å [PuP₃Br₃ octahedron, angles 84 to 93°]", "P": "3 Tb at 2.77 Å and 3 Pu at 2.82 Å", "Br1": "3 Pu at 2.98 Å", "Br2": "3 Tb at 2.93 Å"}, "shortest_distances_of_other_pairs_Å": {"Tb–Pu": 3.91}, "lowest_mixture_of_other_formulas": [{"formula": "Pu2PBr2", "space_group": "R-3m", "share_of_atoms": 0.5, "formation_energy_eV_per_atom": -1.715, "structure_is_from": "Alexandria"}, {"formula": "Tb2PBr2", "space_group": "P-3m1", "share_of_atoms": 0.5, "formation_energy_eV_per_atom": -2.045, "structure_is_by_analogy": true}], "energy_above_that_mixture_meV_per_atom": -20}, "structure": {"cell": {"a": 4.005, "c": 9.944}, "sites": [["Tb", "1a", 0, 0, 0], ["Pu", "1b", "1/3", "2/3", 0.3167], ["P", "1c", "2/3", "1/3", 0.1541], ["Br", "1a", 0, 0, 0.5058], ["Br", "1b", "1/3", "2/3", 0.8197]], "relaxed_in": "r²SCAN+rVV10", "before_relaxation": {"source": "a calculated one from the Open Quantum Materials Database", "space_group": "P3m1", "cell": {"a": 4.039, "c": 10.632}, "sites": [["Tb", "1a", 0, 0, 0], ["Pu", "1b", "1/3", "2/3", 0.2935], ["P", "1c", "2/3", "1/3", 0.1442], ["Br", "1a", 0, 0, 0.4664], ["Br", "1b", "1/3", "2/3", 0.8292]]}}, "notes_on_the_results": {"notes": ["Another state ties with parallel spins, which are shown by convention.", "Through its 3 P and 3 Br, Tb shares edges with 6 Tb and 3 Pu, and corners with 3 Pu. Through its 3 P and 3 Br, Pu shares edges with 3 Tb and 6 Pu, and corners with 3 Tb.", "The strongest bonds, judged by their lengths, form layers, and the shortest contact between those is Br–Br at 3.88 Å.", "The formation energy is relative to hcp Tb (taken without spin, though weak 5d moments would lower that metal by about 20 meV per atom in r²SCAN with 4f frozen), distorted δ-Pu (not its usual form, antiferromagnetic in r²SCAN+rVV10, unlike the real metal), black P (measured enthalpies usually start from red P or else from white P, which lies higher) and solid Br₂.", "The magnetic order is undecided, since the lowest states are too close to rank with confidence."]}, "run_times": {"relaxation_and_ground_state": ["The learned potential PET-OMat, first guess at the structure, which DFT may not use (5 atoms): 10 s on 4 vCPUs (AMD EPYC).", "Our DFT code, r²SCAN+rVV10 single point, 5 runs (spin-polarised): from 35 s (5 atoms, 243 k-points, light settings) to 1.9 min (5 atoms, 72 k-points) on 4 vCPUs (Intel Xeon), summing to 5.2 min.", "Our DFT code, r²SCAN+rVV10 single point, 5 runs (spin-polarised, light settings): from 41 s (20 atoms, 75 k-points) to 6.6 min (20 atoms, 72 k-points) on 16 vCPUs (Intel Xeon), summing to 16 min.", "Our DFT code, r²SCAN+rVV10 relaxation, 4 runs (spin-polarised): from 2.2 min (10 atoms, 288 k-points, 4 steps) to 5.2 min (20 atoms, 144 k-points, 4 steps) on 16 vCPUs (Intel Xeon), summing to 14 min.", "Our DFT code, r²SCAN+rVV10 single point with band energies (5 atoms, 576 k-points, bands at 206 k-points, spin-polarised): 57 s on 16 vCPUs (Intel Xeon)."]}}